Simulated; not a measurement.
{"formula": "K3Na2NpO6", "space_group": "C2/m", "property": "band gap", "method": {"name": "HSE06, without phonons or spin–orbit coupling, but for the values that name the coupling", "program": "dft", "known_error": "In our three tests on gaps that end in an empty f level, HSE06 without spin–orbit coupling lay 0 to 1.1 eV above the measured optical gap."}, "notes": ["The change that spin–orbit coupling makes to the gap is from HSE06 made self-consistent with it.", "Coordinates of k are in the reciprocal axes of the conventional cell."], "values": {"band_gap_eV": 3.3, "gap_type": "indirect, but nearly direct", "valence_top_at": "zone-boundary point k = (0, 1, 0)", "conduction_bottom_at": "zone-boundary point k = (0, 1, 0.5)", "least_direct_gap_eV": 3.32, "least_direct_gap_at": "zone-boundary point k = (0, 1, 0)", "band_gap_with_spin_orbit_eV": 2.91, "least_direct_gap_with_spin_orbit_eV": 2.93}, "structure": {"cell": {"a": 5.976, "b": 10.301, "c": 6.331, "beta": 107.89}, "sites": [["K", "2a", 0, 0, 0], ["K", "4g", 0, 0.3199, 0], ["Na", "4h", 0, 0.166, 0.5], ["Np", "2d", 0, 0.5, 0.5], ["O", "4i", 0.2892, 0, 0.697], ["O", "8j", 0.2045, 0.3599, 0.6921]], "relaxed_in": "r²SCAN", "starting_structure": "a calculated one from the Alexandria database"}, "ground_state": {"method": "r²SCAN", "program": "dft", "energy_above_hull_meV_per_atom": 8, "band_gap_eV": 1.56, "band_gap_with_spin_orbit_eV": 1.21, "magnetic_order": "none"}, "run_times": {"this_property": ["HSE06 single point with band energies, 2 runs (12 atoms): 17 s (3×3×3 k-mesh, bands at 2 k-points) and 73 s (63 k-points, bands at 7 k-points) on 16 vCPUs (AMD EPYC).", "HSE06+SOC single point with band energies (12 atoms, 3×3×3 k-mesh, bands at 2 k-points): 90 s on 16 vCPUs (AMD EPYC).", "Together these used 48 vCPU-minutes."]}}